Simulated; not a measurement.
{"formula": "Ba5Cu2S6", "space_group": "Pbam", "property": "band gap", "method": {"name": "HSE06, without phonons or spin–orbit coupling, but for the values that name the coupling", "program": "dft", "known_error": "In our tests on 80 compounds of Cu or Ag, HSE06 missed the measured gap by 0.35 eV on average, and was usually too narrow."}, "values": {"band_gap_eV": 1.96, "gap_type": "direct", "valence_top_at": "Γ", "conduction_bottom_at": "Γ", "least_direct_gap_eV": 1.96, "band_gap_with_spin_orbit_eV": 1.96}, "structure": {"cell": {"a": 12.394, "b": 14.407, "c": 4.12}, "sites": [["Ba", "2a", 0, 0, 0], ["Ba", "4g", 0.1384, 0.4494, 0], ["Ba", "4g", 0.151, 0.7459, 0], ["Cu", "4h", 0.0671, 0.2595, 0.5], ["S", "4g", 0.1059, 0.2053, 0], ["S", "4h", 0.0512, 0.6124, 0.5], ["S", "4h", 0.1719, 0.9149, 0.5]], "relaxed_in": "r²SCAN+rVV10", "starting_structure": "a calculated one from the Alexandria database"}, "ground_state": {"method": "r²SCAN+rVV10", "program": "dft", "energy_above_hull_meV_per_atom": 106, "band_gap_eV": 1.11, "magnetic_order": "none"}, "notes_on_the_results": {"notes": ["Spin–orbit coupling doesn't change the gap in r²SCAN on this structure, and so is taken not to change HSE06's."]}, "run_times": {"this_property": ["HSE06 single point with band energies (26 atoms, 12 k-points, bands at 3 k-points): 32 s on 32 vCPUs (Intel Xeon).", "r²SCAN single point (26 atoms, 12 k-points): 18 s on 4 vCPUs (AMD EPYC).", "r²SCAN single point (26 atoms, 81 k-points): 13 s on 16 vCPUs (AMD EPYC).", "r²SCAN single point with band energies (26 atoms, 12 k-points, bands at 45 k-points): 36 s on 16 vCPUs (Intel Xeon).", "r²SCAN single point with band energies (26 atoms, 12 k-points, bands at 4 k-points): 43 s on 4 vCPUs (Intel Xeon).", "r²SCAN+SOC single point with band energies (26 atoms, 12 k-points, with a search for the band edges over many further k-points): 42 s on 16 vCPUs (AMD EPYC).", "Together these used 45 vCPU-minutes.", "Of these, the runs added for a study of the band edges with spin–orbit coupling (methods run: r²SCAN, r²SCAN+SOC) used 28 vCPU-minutes.", "A calculation may also rest on runs that weren't added for it."]}}